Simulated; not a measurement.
{"formula": "BaAl2Ge2", "space_group": "I4/mmm", "property": "surface energy and work function", "of": {"face": "(1 0 1)", "termination": "Ge, with Al at 0.44 Å beneath it as cut"}, "method": {"name": "r²SCAN on a slab", "program": "dft", "known_error": "In our r²SCAN tests, work functions were 0.2 eV too low on average and up to 0.7 (37 faces of 16 crystals), and five elements' mean surface energies within 21% of measurement; compounds' are untested."}, "notes": ["The surface stress is rough: in our test on one face of a metal, it went from 0.8 to 1.9 N/m with the mesh and the thickness.", "The cut breaks 13.4 Ba–Ge (3.50 Å), 6.7 Al–Al (2.93 Å), 6.7 Al–Ge (2.58 Å) and 3.3 Ba–Ba (4.15 Å) bonds per nm², for the two new faces together.", "The slab is bare and stoichiometric. A learned potential (PET-OMat) chose its cut and starting positions, from which r²SCAN relaxed it. A reconstruction may have been missed, and no other thickness was tried.", "The remaining notes are on the crystal's structure and ground state.", "A real form can lie above another if it is made at high pressure or temperature. DFT can also misrank two forms, as r²SCAN puts rutile above anatase, and hcp Co above bcc."], "values": {"surface_energy_J_per_m2": 0.74, "work_function_eV": 4.23, "tensile_surface_stress_averaged_over_directions_N_per_m": 0.1, "outer_atoms_move_out_from_slab_middle_A": {"Ge": -0.03}}, "structure": {"cell": {"a": 4.146, "c": 13.839}, "sites": [["Ba", "2a", 0, 0, 0], ["Al", "4d", 0, 0.5, 0.25], ["Ge", "4e", 0, 0, 0.3615]], "relaxed_in": "r²SCAN", "starting_structure": "a measured one from the Crystallography Open Database", "slab": {"atoms": 20, "thickness_A": 15.9, "surface_cell": {"a": 4.15, "b": 7.52, "gamma": 106.0}}}, "ground_state": {"method": "r²SCAN", "program": "dft", "energy_above_hull_meV_per_atom": 11, "magnetic_order": "none"}, "notes_on_the_results": {"notes": ["Another cut of this face gives 0.73 J/m².", "The remaining notes are on the crystal's structure and ground state.", "The crystal lies 11 meV per atom above another structure of this formula, a measured one (COD 1532737) in space group Pnma."]}, "run_times": {"this_property": ["The learned potential PET-OMat, first guess at the structure, which DFT may not use (5 atoms): 9 s on 4 vCPUs (AMD EPYC).", "The learned potential PET-OMat, screening and relaxations of candidate slabs, 3 runs (at most 112 atoms): from 31 s (1 face) to 3.0 min (12 faces) on 16 vCPUs (AMD EPYC), summing to 4.3 min.", "r²SCAN relaxation in a fixed cell, 4 runs (cell with vacuum): from 17 s (20 atoms, 49 k-points, 4 steps) to 63 s (40 atoms, 25 k-points, 6 steps) on 16 vCPUs (AMD EPYC), summing to 2.3 min.", "r²SCAN single point, 6 runs: from 16 s (10 atoms, 10×10×10 k-mesh) to 73 s (40 atoms, 56 k-points, cell with vacuum) on 16 vCPUs (AMD EPYC), summing to 3.9 min.", "r²SCAN single point, 2 runs (5 atoms): 76 s (1,848 k-points) and 78 s (1,904 k-points) on 4 vCPUs (AMD EPYC).", "Together these used 3.0 vCPU-hours.", "These runs were for 4 cuts of its faces together."]}}